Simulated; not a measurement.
{"formula": "SbSeS5", "space_group": "P1", "property": "spin–orbit splittings at the band edges", "method": {"name": "r²SCAN with spin–orbit coupling", "program": "dft", "known_error": "In our tests on 11 semiconductors with no atom heavier than tellurium, r²SCAN's split-off energies were typically 5% under the measured ones (in Carrier and Wei, arXiv:cond-mat/0403409), while its gaps are usually too narrow, and its spin splittings have had only one test against measurement (Sakano et al., arXiv:1205.3005)."}, "notes": ["The bands, and so the gap, were made self-consistent with spin–orbit coupling, with no atom moved.", "Coordinates of k are in the reciprocal axes of the conventional cell.", "The remaining notes are on the crystal's structure and ground state.", "The gap in r²SCAN+rVV10 is typically 20 to 30% too narrow, by our tests."], "caution": "The crystal's structure or ground state is in some doubt; see the notes after the results.", "values": {"r²SCAN_gap_without_the_coupling_eV": 1.81, "r²SCAN_gap_with_the_coupling_eV": 1.78, "valence_top_at": "near k = (0.42, −0.13, 0.25)", "conduction_bottom_at": "near k = (0.46, −0.17, 0.42)", "valence_spin_splitting_meV": 36, "valence_spin_splitting_coefficient_α_eV_Å": 0.22, "conduction_spin_splitting_meV": 33}, "structure": {"cell": {"a": 6.346, "b": 7.174, "c": 9.685, "alpha": 68.86, "beta": 75.93, "gamma": 78.93}, "sites": [["Sb", "1a", 0, 0, 0], ["Sb", "1a", 0.3281, 1.0603, 0.282], ["Se", "1a", 0.1411, 0.1868, 0.5939], ["Se", "1a", 0.8353, 0.6874, 0.5492], ["S", "1a", -0.0565, -0.0406, 0.7675], ["S", "1a", 0.3806, 0.0939, -0.1107], ["S", "1a", 0.5125, 0.9137, 0.0753], ["S", "1a", 0.3535, 0.7039, 0.4556], ["S", "1a", 0.5756, 0.4494, 0.2105], ["S", "1a", 0.4749, 0.6906, 0.6359], ["S", "1a", 0.5967, 0.447, -0.0062], ["S", "1a", 0.6552, 1.1477, 0.3288], ["S", "1a", 0.9225, 0.3727, -0.0781], ["S", "1a", 0.9187, 0.4301, 0.4647]], "relaxed_in": "r²SCAN+rVV10", "starting_structure": "a calculated one from the Alexandria database"}, "ground_state": {"method": "r²SCAN+rVV10", "program": "dft", "energy_above_hull_meV_per_atom": 106, "magnetic_order": "none"}, "notes_on_the_results": {"notes": ["Without the coupling, neither edge is a threefold level that lies clear of the other bands, so no split-off energy is given.", "Spins at the valence edge: the band's two branches lie 36 meV apart. The edge lies 0.175 Å⁻¹ from the zone-boundary point k = (0.5, 0, 0.5), where time reversal makes them meet, and 25 meV higher than the band there. Near that point they part by 2αk, with a linear coefficient α of 0.22 eV Å roughly along [1 1 −3], 0.08 roughly along [2 3 0], and next to nothing at right angles to both. The spins mix Rashba's pattern with Dresselhaus's. Their component along any one axis makes up at most 89% of their squared length, with each direction of k weighted by its splitting squared. Rashba's pattern makes up 34% of the spins' squared length, with the same weights.", "Spins at the conduction edge: the band's two branches lie 33 meV apart. The edge lies 0.147 Å⁻¹ from the zone-boundary point k = (0.5, 0, 0.5), where time reversal makes them meet, and 38 meV lower than the band there. That is more than the splitting, so the edge has been moved by something else, and no linear coefficient describes it. Close to that point the band's branches part by 2αk, with α of 0.29 eV Å roughly along [2 1 1], 0.07 roughly along [3 0 −2], and next to nothing at right angles to both, which doesn't count as the edge's.", "The remaining notes are on the crystal's structure and ground state.", "The crystal's relaxation moved far from the starting structure."]}, "run_times": {"this_property": ["r²SCAN single point, 2 runs (14 atoms): 16 s (24 k-points) and 43 s (120 k-points) on 4 vCPUs (Intel Xeon 6975P-C).", "r²SCAN single point with band energies, 3 runs (14 atoms, 24 k-points): from 21 s (bands at 45 k-points) to 2.3 min (bands at 118 k-points) on 4 vCPUs (Intel Xeon), summing to 3.5 min.", "r²SCAN+SOC single point with band energies (14 atoms, 24 k-points, with a search for the band edges over many further k-points): 89 s on 16 vCPUs (AMD EPYC).", "Together these used 42 vCPU-minutes."]}}